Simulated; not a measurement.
{"title": "F• breaking the last Ge–Ge back bond of (*Ge)GeBr₃, on Ge(100)-(2×1), with one Br on each dimer atom (after 2 Br₂)", "sort": "a radical's attack on the last back bond", "process": "chemical etching, by neutral molecules or atoms in a vacuum, with no ions, light or solvent", "equation": "(*Ge)GeBr₃ + F(g) → *Ge• + GeBr₃F(g)", "notation": "A star marks an atom that is bound to the rest of the solid, a dot a dangling bond, and (g) one molecule or atom in the gas.", "surface": "Ge(100)-(2×1), with one Br on each dimer atom. It was made from the H-ended face, with Br in place of each H. The surface had already been through (*Ge)₂(*GeBr)GeBr + Br₂(g) → (*Ge)₂GeBr₂ + *GeBr₂. Then came (*Ge)₂GeBr₂ + Br₂(g) → (*Ge)GeBr₃ + *GeBr. Each earlier step gave the lowest such product that a search found, whatever its barrier. Br82 also leans on Ge49, at 2.8 Å, which the site's formula leaves out.", "molecules": ["F, fluorine atom"], "series": [{"series": "A radical breaks one of a surface atom's bonds (the surface: Ge(100)-(2×1), with one Br on each dimer atom; the site: 1; the bond: to *Ge (a back bond); the atom's end groups: Br₃; the atom's bonds to the solid: 1; the atom that the radical attacks: the reacting one; the earlier steps: 2 × Br₂)", "what_changes": "the etchant", "here": "F"}, {"series": "A radical breaks one of a surface atom's bonds (the etchant: F; the atom's end groups: Br₃; the atom's bonds to the solid: 1; the atom that the radical attacks: the reacting one; the earlier steps: 2 × Br₂; the kind of bond: one to the solid)", "what_changes": "the surface and its site", "here": "Ge(100)-(2×1), with one Br on each dimer atom; site 1; (*Ge)GeBr₃; bond to *Ge (a back bond)"}, {"series": "A radical breaks one of a surface atom's bonds (the etchant: F; the surface: Ge(100)-(2×1), with one Br on each dimer atom; the site: 1; the atom's end groups at first: Br; the atom that the radical attacks: the reacting one; the kind of bond: one to the solid; the earlier steps' gas: Br₂)", "what_changes": "the number of earlier steps on that atom", "here": "2, (*Ge)GeBr₃, bond to *Ge (a back bond)"}], "method": {"slab": "The slab was cut from the bulk crystal, with 7 atomic layers and an H-capped back. The lowest 2 layers and their H are held. For this record DFT relaxed all but the 32 held atoms of the slab's 84 (Ge₅₆H₁₆Br₁₂), in a periodic cell of 11.31 by 11.31 Å at 90° (1.28 nm²) that is 30 Å high.", "dft": "Plane-wave PAW DFT, with a cutoff of 570 eV (around which the plane waves fade out), a 2×2 mesh of k-points shifted from Γ by 0.5 and 0.5 of a step, Gaussian smearing of 0.01 eV and a dipole correction. Each gas is one molecule in a box, at the same cutoff. Structures were converged on r²SCAN+rVV10's own forces, to 0.03 eV/Å unless a doubt says otherwise, by our optimiser, in which a learned potential only chooses the next point. Each energy is then a single point with a search for lower electronic states, magnetic ones included. The values in HSE06-D3(BJ), rev-vdW-DF2 and RPBE are such single points on r²SCAN+rVV10's structures, and not those methods' own minima or saddles. RPBE has no dispersion term, so can put a state that dispersion binds, as it does a large adsorbed molecule, far too high.", "search": "Paths were searched with the potential PET-MAD (PET-MAD-S 1.6, learned from r²SCAN without spin), with D3(BJ) added. From 1 choice of reacting atoms it relaxed 80 poses with the bonds half made, tried to climb from 1 of them to saddles, and drove the bonds from 10 other starts, and found 8 paths, repeats included. 2 of the lowest paths were then tried in DFT. The record gives one that runs downhill from the gas if there is one, and otherwise the lowest, preferring those without side reactions. Each saddle has a negative curvature in DFT, and was followed down on both sides. A lower path, or another reaction altogether, may exist. Any barrier between the gas and the path's start wasn't searched for in DFT. Beside those counts, a second search from 21 new starts, with another learned potential, offered DFT one further path. Paths that begin after some other reaction were refused. The lowest product was also sought by a second search, from new starts.", "clusters": "A value “on a cluster” is the slab's in HSE06-D3(BJ), plus the named method's less HSE06-D3(BJ)'s on H15Br5FGe9, which is cut from each structure around the reacting atoms, with H on its 15 cut bonds. A gas is its own cluster. Those runs are the DFT code's, all-electron and scalar-relativistic, with the functionals in x2c-TZVPPall with added diffuse functions, and with no counterpoise correction. Whatever the cluster leaves out, such as most of a molecule's binding by dispersion, stays the hybrid's. As a test of the cut, the change from r²SCAN+rVV10 to HSE06-D3(BJ) in the reaction energy differs by 0.22 eV between cluster and slab, or 4% of that value.", "zero_point_terms": "They are harmonic, from the vibrations of 11 atoms at and around the reacting bonds, with all the others held.", "warnings": "The optimiser's points go through the program's interface for dynamics, which can warn of a trajectory's energy whenever the search jumps to an unrelated structure. A real change of electronic state at a given structure shows against its single point, and is then listed as a doubt."}, "known_errors": ["For five abstractions of H from silanes and germane by H or Br atoms in the gas, whose measured activation energies are 0.03 to 0.22 eV, r²SCAN+rVV10 and HSE06-D3(BJ) gave no barrier, and CCSD(T) on r²SCAN+rVV10's paths was 67% too low, so all missed our mark. The highest step of one atom's removal didn't predict the measured activation energies of eight whole etches of Si and SiO₂, and missed our mark. Three of those, all by halogens or their atoms, had a stage for which no path to a stable product was found, and the other five were off by 0.8 eV on average (about 80%).", "In a random 44 steps with a whole barrier, a harder search from another seed moved that by a mean 0.04 eV (3%), and lowered no highest saddle by over 0.05 eV, but in two it found only a barrier 0.3 or 0.5 eV (5 or 48%) higher. Of eight with a partial or stray path, it lowered one by 1.05 eV (75% of those barriers' mean). Of 11 with no barrier, it gave a saddle in one. ", "Energies are electronic ones, extrapolated to no smearing, with no zero-point, thermal or entropy terms and no spin–orbit coupling. They hold for this slab and coverage, and the slab's size wasn't varied for this case.", "A surface that earlier steps prepared may not be in its lowest form. ", "The earlier steps leave the group in a pit, where its neighbours' new atoms can press on it, and its leaving relieves that strain. ", "A radical's barrier depends on the side from which it comes, and even a harder search can miss the best side. "], "doubts": ["Semilocal DFT spreads an unpaired electron too widely, which usually lowers a radical's barriers, and can remove them.", "Some of these results are doubtful; see the notes after them."], "reacting_bonds": {"mechanism_searched": "The radical binds to the reacting Ge atom, and the bond parts. An attack on the bond's other atom is another step.", "site_and_mechanism": "directly", "bonds_to_form": ["Ge49–F85"], "bonds_to_break": ["Ge49–Ge42"]}, "outcome": "One saddle was found on the path. The step's largest rise is from the path's end to the products apart.", "values": [{"quantity": "barrier", "definition": "The energy of the saddle less that of the path's start.", "eV": {"r²SCAN+rVV10": 0.06, "HSE06-D3(BJ)": 0.12, "rev-vdW-DF2": 0.0, "RPBE": 0.08, "ωB97M-V on a cluster": 0.08}, "agreement": "The slab's 3 methods with dispersion span 0.12 eV.", "zero_point_term_to_add_eV": {"r²SCAN+rVV10": 0.0}}, {"quantity": "saddle's energy from the gas", "definition": "The energy of the saddle less that of the reactants apart. It's negative where the saddle lies below the gas's level.", "eV": {"r²SCAN+rVV10": -0.9, "HSE06-D3(BJ)": -0.6, "rev-vdW-DF2": -1.29, "RPBE": -0.86, "ωB97M-V on a cluster": -0.57}, "agreement": "The slab's 3 methods with dispersion agree on the sign, and span 0.69 eV, or 77% of r²SCAN+rVV10's value. RPBE, without dispersion, has the same sign as r²SCAN+rVV10.", "zero_point_term_to_add_eV": {"r²SCAN+rVV10": 0.02}}, {"quantity": "reverse barrier", "definition": "The energy of the saddle less that of the path's end.", "eV": {"r²SCAN+rVV10": 4.76, "HSE06-D3(BJ)": 4.71, "rev-vdW-DF2": 4.41, "RPBE": 6.07, "ωB97M-V on a cluster": 5.0}, "agreement": "The slab's 3 methods with dispersion span 0.35 eV, or 7% of r²SCAN+rVV10's value.", "zero_point_term_to_add_eV": {"r²SCAN+rVV10": -0.03}}, {"quantity": "largest rise", "definition": "Each method's own largest rise from one state to a later one, between the reactants and the products, among the states that it calculated. In r²SCAN+rVV10 it's from the path's end to the products apart.", "eV": {"r²SCAN+rVV10": 0.41, "HSE06-D3(BJ)": 0.56, "rev-vdW-DF2": 0.36, "RPBE": 0.08, "ωB97M-V on a cluster": 0.53}, "agreement": "The slab's 3 methods with dispersion span 0.20 eV, or 49% of r²SCAN+rVV10's value.", "zero_point_term_to_add_eV": {"r²SCAN+rVV10": -0.01}}, {"quantity": "adsorption energy", "definition": "The energy of the path's start less that of the reactants apart. It's negative where the gas binds, before it reacts. Only places near the reacting sites were searched.", "eV": {"r²SCAN+rVV10": -0.96, "HSE06-D3(BJ)": -0.72, "rev-vdW-DF2": -1.3, "RPBE": -0.94, "ωB97M-V on a cluster": -0.66}, "agreement": "The slab's 3 methods with dispersion agree on the sign, and span 0.58 eV, or 60% of r²SCAN+rVV10's value. RPBE, without dispersion, has the same sign as r²SCAN+rVV10.", "zero_point_term_to_add_eV": {"r²SCAN+rVV10": 0.03}}, {"quantity": "reaction energy", "definition": "The energy of the products apart less that of the reactants apart. It's negative where the step releases energy. The surface after was relaxed from this path's end, and may not be in its lowest form.", "eV": {"r²SCAN+rVV10": -5.24, "HSE06-D3(BJ)": -4.75, "rev-vdW-DF2": -5.34, "RPBE": -7.2, "ωB97M-V on a cluster": -5.05}, "agreement": "The slab's 3 methods with dispersion agree on the sign, and span 0.59 eV, or 11% of r²SCAN+rVV10's value. RPBE, without dispersion, has the same sign as r²SCAN+rVV10.", "zero_point_term_to_add_eV": {"r²SCAN+rVV10": 0.04}}, {"quantity": "reaction energy before anything leaves", "definition": "The energy of the path's end less that of the reactants apart.", "eV": {"r²SCAN+rVV10": -5.65, "HSE06-D3(BJ)": -5.32, "rev-vdW-DF2": -5.7, "RPBE": -6.93, "ωB97M-V on a cluster": -5.58}, "agreement": "The slab's 3 methods with dispersion agree on the sign, and span 0.38 eV, or 7% of r²SCAN+rVV10's value. RPBE, without dispersion, has the same sign as r²SCAN+rVV10.", "zero_point_term_to_add_eV": {"r²SCAN+rVV10": 0.05}}, {"quantity": "desorption energy of what leaves", "definition": "The energy of the products apart less that of the path's end. It includes the surface's relaxation afterwards, and no barrier to it was searched for.", "eV": {"r²SCAN+rVV10": 0.41, "HSE06-D3(BJ)": 0.56, "rev-vdW-DF2": 0.36, "RPBE": -0.27, "ωB97M-V on a cluster": 0.53}, "agreement": "The slab's 3 methods with dispersion agree on the sign, and span 0.20 eV, or 49% of r²SCAN+rVV10's value. RPBE, without dispersion, has the opposite sign to r²SCAN+rVV10.", "zero_point_term_to_add_eV": {"r²SCAN+rVV10": -0.01}}], "rate_constants": {"about": "log₁₀ of rates in s⁻¹ over one saddle at one site, by harmonic transition-state theory. Each takes its method's energies, and r²SCAN+rVV10's quantum vibrations of the atoms that the zero-point terms cover, with those under 50 cm⁻¹ raised to that. The spread is that of the methods with dispersion. It isn't the whole error, since tunnelling, other paths, anharmonic motion and the other atoms' entropy are left out. None is given where a barrier is too low for the theory, or from a molecule that the method binds by under 3kT. They haven't been checked against measurements, and aren't rates of growth or etching.", "tables": [{"of": "From the path's start over the saddle. The molecule can desorb instead, so this doesn't rank gases by how readily they react. Another stretch of the step rises by more than this barrier, so the whole step can be slower.", "rates": [{"celsius": 25, "log10_per_second": {"r²SCAN+rVV10": 11.2, "HSE06-D3(BJ)": 10.3, "rev-vdW-DF2": null, "RPBE": 10.9, "ωB97M-V on a cluster": 10.9}}, {"celsius": 250, "log10_per_second": {"r²SCAN+rVV10": 11.7, "HSE06-D3(BJ)": 11.1, "rev-vdW-DF2": null, "RPBE": 11.5, "ωB97M-V on a cluster": 11.5}}, {"celsius": 600, "log10_per_second": {"r²SCAN+rVV10": 11.9, "HSE06-D3(BJ)": 11.6, "rev-vdW-DF2": null, "RPBE": 11.8, "ωB97M-V on a cluster": 11.8}}]}, {"of": "Backwards from the path's end over the saddle. The molecule can desorb instead, so this doesn't rank gases by how readily they react.", "rates": [{"celsius": 25, "log10_per_second": {"r²SCAN+rVV10": -68.1, "HSE06-D3(BJ)": -67.4, "rev-vdW-DF2": -62.2, "RPBE": null, "ωB97M-V on a cluster": -72.2}, "spread_in_decades": 10.0}, {"celsius": 250, "log10_per_second": {"r²SCAN+rVV10": -33.6, "HSE06-D3(BJ)": -33.2, "rev-vdW-DF2": -30.3, "RPBE": null, "ωB97M-V on a cluster": -36.0}, "spread_in_decades": 5.7}, {"celsius": 600, "log10_per_second": {"r²SCAN+rVV10": -15.3, "HSE06-D3(BJ)": -15.1, "rev-vdW-DF2": -13.3, "RPBE": null, "ωB97M-V on a cluster": -16.7}, "spread_in_decades": 3.4}]}]}, "notes": ["A separate search over sites and conformers found no product of this equation alone that lies more than 0.05 eV below this path's.", "In the potential, 8 of the 8 paths that were found reached the product with no saddle."], "states": {"about": "All of these are r²SCAN+rVV10's, unless a key names another method. An atom's number is its place in the cell, and a bonded neighbour is any atom within about 1.3 times the sum of the covalent radii, which at a saddle can be a mere contact. Energies count from the surface before the step, with any arriving gas far away. An imaginary wavenumber is from DFT's curvature along a direction that the optimiser's model gave, so its size is a lower limit. Bader's charges are left out where their basins were doubtful, and on a slab with covalent bonds between like atoms, where their signs can mislead. Löwdin's are on another scale, and are too positive by the electrons that their orbitals miss, as their mean shows. Atoms' moments are Hirshfeld's. A slab's gap and edges are those of the whole thin slab at its k-points, surface states and underside included, so they aren't the material's own. Those points omit Γ, so they can overstate even the slab's gap, and serve only to compare states. Where a molecule has no bound empty level, its LUMO is a state of its box. The dipole is the whole cell's, and is positive where its positive end is on top.", "in_order": [{"state": "the surface before the step", "is": "a minimum", "lengths_Å": {"Ge49–Ge42": 2.63}, "bonded_neighbours_Å": {"Ge42": "Ge50 2.49, Ge37 2.53, Ge34 2.57, Ge49 2.63", "Ge49": "Br73 2.35, Br81 2.35, Br83 2.36, Br82 2.84, Br84 2.90, Ge42 2.63"}, "loewdin_charges_e": {"Ge42": 0.05, "Ge49": 0.51, "mean of all atoms": 0.03}, "gap_eV": {"r²SCAN+rVV10": 1.1, "HSE06-D3(BJ)": 1.49}, "band_edges_from_the_vacuum_eV": {"r²SCAN+rVV10": {"highest_filled": -6.27, "lowest_empty": -5.17}, "HSE06-D3(BJ)": {"highest_filled": -6.49, "lowest_empty": -5.0}}, "dipole_e_Å": -1.02}, {"state": "the arriving gas", "is": "an atom of F", "bonded_neighbours_Å": {"F85": "none"}, "loewdin_charges_e": {"F85": 0.0, "mean of all atoms": 0.0}, "moments_muB": {"molecule": 1.0, "F85": 1.0}}, {"state": "the path's start", "is": "a minimum", "energy_eV": -0.96, "lengths_Å": {"Ge49–F85": 3.06, "Ge49–Ge42": 2.6}, "bonded_neighbours_Å": {"Ge42": "Ge50 2.49, Ge37 2.52, Ge34 2.56, Ge49 2.60", "Ge49": "Br73 2.33, Br81 2.33, Br83 2.43, Br82 2.85, Br84 2.89, Ge42 2.60", "F85": "Br83 2.20"}, "loewdin_charges_e": {"Ge42": 0.04, "Ge49": 0.52, "F85": -0.42, "mean of all atoms": 0.03}, "moments_muB": {"cell": 1.0, "F85": 0.52, "Br83": 0.43}, "gap_eV": {"r²SCAN+rVV10": 1.09, "HSE06-D3(BJ)": 1.48}, "dipole_e_Å": -1.36, "other_bonds_since_the_reactants": "Br83–F85 formed"}, {"state": "the saddle", "is": "a saddle", "energy_eV": -0.9, "lengths_Å": {"Ge49–F85": 2.45, "Ge49–Ge42": 2.68}, "angles_deg": {"Ge42–Ge49–F85": 154}, "imaginary_wavenumber_per_cm": 109, "bonded_neighbours_Å": {"Ge42": "Ge50 2.49, Ge37 2.54, Ge34 2.57, Ge49 2.68", "Ge49": "Br73 2.33, Br81 2.33, Br83 2.43, Ge42 2.68", "F85": "Br83 2.23"}, "loewdin_charges_e": {"Ge42": 0.04, "Ge49": 0.58, "F85": -0.43, "mean of all atoms": 0.03}, "moments_muB": {"cell": 1.0, "Br83": 0.48, "F85": 0.45}, "gap_eV": {"r²SCAN+rVV10": 0.73, "HSE06-D3(BJ)": 1.25}, "dipole_e_Å": -1.16, "other_bonds_since_the_reactants": "Br83–F85 formed"}, {"state": "the path's end", "is": "a minimum", "energy_eV": -5.65, "lengths_Å": {"Ge49–F85": 1.71, "Ge49–Ge42": 6.92}, "bonded_neighbours_Å": {"Ge42": "Ge37 2.45, Ge50 2.45, Ge34 2.46", "Ge49": "F85 1.71, Br83 2.26, Br81 2.26, Br73 2.27", "F85": "Ge49 1.71"}, "loewdin_charges_e": {"Ge42": 0.04, "Ge49": 1.08, "F85": -0.46, "mean of all atoms": 0.03}, "moments_muB": {"cell": 1.0, "Ge42": 0.42}, "gap_eV": {"r²SCAN+rVV10": 0.66, "HSE06-D3(BJ)": 0.97}, "dipole_e_Å": -1.11, "other_bonds_since_the_reactants": "Ge49–Br82 and Ge49–Br84 parted"}, {"state": "the surface after the step", "is": "a minimum", "bonded_neighbours_Å": {"Ge42": "Ge37 2.44, Ge50 2.45, Ge34 2.46"}, "loewdin_charges_e": {"Ge42": 0.03, "mean of all atoms": 0.03}, "moments_muB": {"cell": 1.0, "Ge42": 0.42, "Br84": 0.11}, "gap_eV": {"r²SCAN+rVV10": 0.66, "HSE06-D3(BJ)": 0.97}, "band_edges_from_the_vacuum_eV": {"r²SCAN+rVV10": {"highest_filled": -5.69, "lowest_empty": -5.04}, "HSE06-D3(BJ)": {"highest_filled": -5.87, "lowest_empty": -4.9}}, "dipole_e_Å": -0.88}, {"state": "the leaving gas", "is": "a molecule of GeBr₃F", "lengths_Å": {"Ge49–F85": 1.71}, "bonded_neighbours_Å": {"Ge49": "F85 1.71, Br81 2.26, Br73 2.26, Br83 2.26", "F85": "Ge49 1.71"}, "loewdin_charges_e": {"Ge49": 1.1, "F85": -0.46, "mean of all atoms": 0.05}, "homo_lumo_gap_eV": {"r²SCAN+rVV10": 4.42, "HSE06-D3(BJ)": 5.31}}]}, "structures": {"about": "Positions in Å of the reacting groups and the atoms that hold them, with the vacuum along +z. The minima and saddles are r²SCAN+rVV10's. The slab is periodic in its plane, so two bonded atoms may be printed a cell apart.", "the path's start": "Ge34 5.72 8.41 12.87; Ge37 8.43 5.70 12.62; Ge42 7.23 7.02 14.39; Ge49 6.56 6.42 16.83; Ge50 9.29 8.03 15.37; Br73 6.12 8.71 17.05; Br81 8.57 5.79 17.84; Br82 6.43 3.63 16.31; Br83 5.13 5.72 18.67; Br84 4.08 5.94 15.43; F85 6.37 7.14 19.80", "the saddle": "Ge34 5.73 8.40 12.89; Ge37 8.42 5.70 12.65; Ge42 7.22 7.01 14.46; Ge49 6.65 6.52 17.03; Ge50 9.30 8.02 15.36; Br73 6.13 8.79 17.07; Br81 8.66 5.66 17.83; Br82 6.43 3.66 16.23; Br83 5.06 5.64 18.64; Br84 4.12 5.97 15.39; F85 6.59 7.07 19.42", "the path's end": "Ge34 5.71 8.46 12.68; Ge37 8.47 5.65 12.49; Ge42 7.10 6.95 14.04; Ge49 6.50 4.85 20.61; Ge50 8.98 7.89 15.29; Br73 5.20 6.16 19.28; Br81 8.68 5.42 20.45; Br82 7.35 4.35 16.79; Br83 6.15 2.65 20.21; Br84 4.56 5.85 15.52; F85 6.00 5.15 22.22"}, "notes_on_the_results": {"doubts": ["The layer is crowded, with a Br of the reacting atom 3.13 Å from another atom's, and the energies include that strain or its relief.", "By the path's end, Ge49–Br82 and Ge49–Br84 parted too. The equation doesn't show that, and the energies include it."]}, "run_times": ["r²SCAN+rVV10 relaxation, with the learned potential PET-MAD choosing the steps, 11 runs (80 to 85 atoms): 38 to 3,011 s each on 16 vCPUs (AMD EPYC, Intel Xeon).", "r²SCAN+rVV10 single point, with a search for lower electronic states, 14 runs (80 to 85 atoms): 90 to 557 s each on 16 vCPUs (AMD EPYC, AMD EPYC 9755, Intel Xeon, Intel Xeon 6975P-C).", "search for the lowest product with the learned potential PET-MAD and D3(BJ), 3 runs (82 to 85 atoms): 116 to 289 s each on 16 vCPUs (AMD EPYC).", "r²SCAN+rVV10 relaxation of a molecule in the DFT code, with the learned potential PET-MAD choosing the steps, 4 runs (1 to 5 atoms): 9 to 30 s each on 8 vCPUs (AMD EPYC, Intel Xeon).", "r²SCAN+rVV10 single point of a molecule in the DFT code, with a search for lower electronic states, 4 runs (1 to 5 atoms): 12 to 57 s each on 8 vCPUs (AMD EPYC, AMD EPYC 9755, Intel Xeon).", "relaxations with the learned potential PET-MAD and D3(BJ) (84 atoms): 225 s on 8 vCPUs (AMD EPYC).", "search for the step's paths with the learned potential PET-MAD and D3(BJ) (85 atoms): 447 s on 16 vCPUs (AMD EPYC).", "starts for a second search with the learned potential PET-MAD and D3(BJ) (85 atoms): 91 s on 8 vCPUs (Intel Xeon).", "searches for saddles and their ends with a learned potential, and not DFT (85 atoms): 20 s on one shared H100.", "single points on a second search's paths with the learned potential PET-MAD and D3(BJ) (85 atoms): 64 s on 4 vCPUs (Intel Xeon).", "r²SCAN+rVV10 search for saddles and their ends in the DFT code, with the learned potential PET-MAD choosing the steps (85 atoms): 6,701 s on 16 vCPUs (AMD EPYC).", "first guesses at the step's saddles with the learned potential PET-MAD and D3(BJ) (85 atoms): 184 s on 16 vCPUs (AMD EPYC).", "relaxations with a learned potential, and not DFT (80 atoms): 12 s on one shared H100.", "checks of the proposed structures with the learned potential PET-MAD and D3(BJ) (85 atoms): 35 s on 8 vCPUs (AMD EPYC).", "rev-vdW-DF2 single point of a molecule in the DFT code, with a search for lower electronic states, 2 runs (1 to 5 atoms): 17 to 47 s each on 8 vCPUs (AMD EPYC, AMD EPYC 9755).", "RPBE single point of a molecule in the DFT code, with a search for lower electronic states, 2 runs (1 to 5 atoms): 8 to 18 s each on 8 vCPUs (AMD EPYC, AMD EPYC 9755).", "HSE06-D3(BJ) single point of a molecule in the DFT code, with a search for lower electronic states, 2 runs (1 to 5 atoms): 10 to 30 s each on 8 vCPUs (AMD EPYC, AMD EPYC 9755).", "rev-vdW-DF2 single point, with a search for lower electronic states (84 atoms): 124 s on 16 vCPUs (AMD EPYC).", "RPBE single point, with a search for lower electronic states (84 atoms): 252 s on 16 vCPUs (AMD EPYC).", "HSE06-D3(BJ) single point, with a search for lower electronic states (84 atoms): 25 s on one H100.", "rev-vdW-DF2 single points on 4 structures in the DFT code, with a search for lower electronic states (85 atoms): 592 s on 16 vCPUs (AMD EPYC).", "RPBE single points on 4 structures in the DFT code, with a search for lower electronic states (85 atoms): 864 s on 16 vCPUs (Intel Xeon).", "HSE06-D3(BJ) single points on 4 structures in the DFT code, with a search for lower electronic states (85 atoms): 148 s on one H100.", "r²SCAN+rVV10 force constants by finite differences in the DFT code, 5 runs (80 to 85 atoms): 1,238 to 2,989 s each on 16 vCPUs (AMD EPYC).", "r²SCAN+rVV10 force constants by finite differences in the DFT code, 2 runs (1 to 5 atoms): 24 to 251 s each on 8 vCPUs (AMD EPYC, AMD EPYC 9755).", "single points of a molecule or a capped cluster in HSE06-D3(BJ), ωB97M-V, r²SCAN+rVV10, in a triple-zeta basis, in the DFT code, 5 runs (25 to 30 atoms): 49 to 147 s each on 16 vCPUs (AMD EPYC, Intel Xeon, Intel Xeon 6975P-C).", "single points of a molecule or a capped cluster in HSE06-D3(BJ), ωB97M-V, r²SCAN+rVV10, in a triple-zeta basis, in the DFT code, 2 runs (1 to 5 atoms): 3 to 12 s each on 8 vCPUs (AMD EPYC, Intel Xeon)."]}